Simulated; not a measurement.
{"formula": "C6H4KN3O3S", "space_group": "P2_12_12_1", "property": "lattice thermal conductivity", "of": {"temperature_K": 600}, "method": {"name": "the phonons' Boltzmann equation with three-phonon, four-phonon and isotope scattering, and wave-like tunnelling between branches, on forces from r²SCAN+rVV10", "program": "The DFT code, phono3py 4.13 and FourPhonon 1.3, with our own scripts for the force constants", "known_error": "In our tests near 300 K, some in PBEsol, crystals that were too anharmonic for this method or had imaginary modes came out at 0.3 to 4 times the measured value."}, "notes": ["An element's sites are numbered in the order in which the structure lists them.", "Wavevectors q are in the reciprocal axes of the conventional cell.", "The remaining notes are on the crystal's structure and ground state.", "The gap in r²SCAN+rVV10 is typically 20 to 30% too narrow, by our tests."], "caution": "Some of these results are doubtful; see the notes after them.", "values": {"conductivity_W_per_m_K": null}, "structure": {"cell": {"a": 5.38, "b": 7.858, "c": 19.03}, "sites": [["K", "4a", 0.0093, 0.1745, 0.2321], ["C", "4a", 0.0596, 0.5358, 0.4512], ["C", "4a", 0.0687, 0.0471, 0.9275], ["C", "4a", 0.1023, 0.5866, 0.52], ["C", "4a", 0.1565, 0.9455, 0.0648], ["C", "4a", 0.171, 0.0924, 0.5124], ["C", "4a", 0.2146, 0.0412, 0.4437], ["O", "4a", 0.0187, 0.795, 0.6597], ["O", "4a", 0.2173, 0.053, 0.7981], ["O", "4a", 0.2291, 0.5256, 0.6791], ["N", "4a", 0.0953, 0.6789, 0.8274], ["N", "4a", 0.094, 0.1436, 0.6518], ["N", "4a", 0.1913, 0.8947, 0.1357], ["H", "4a", 0.0034, 0.1627, 0.5249], ["H", "4a", 0.0805, 0.0687, 0.4028], ["H", "4a", 0.1933, 0.5668, 0.4105], ["H", "4a", 0.2691, 0.6577, 0.5326], ["S", "4a", 0.0047, 0.1092, 0.8397]], "relaxed_in": "r²SCAN+rVV10", "starting_structure": "a measured one from the Crystallography Open Database"}, "ground_state": {"method": "r²SCAN+rVV10", "program": "dft", "energy_above_hull_meV_per_atom": 306, "magnetic_order": "none"}, "notes_on_the_results": {"notes": ["The conductivity isn't settled, since the calculation gives its phonons a mean width of 29.4% of their frequencies, counting none as over 100%, which is too wide for the method, whose limit is 8%. That width may be the method's error, since the crystal has stiff bonds, with phonons up to 3181 cm⁻¹, and where such bonds swing, as in a molecular ion, this method can overstate four-phonon scattering. Without four-phonon scattering, whose calculated rates are unsure once they are so high, the mean width would be 5.0%. The fitted force constants give no imaginary phonon.", "The solution itself came to 1.51 W/(m K), as a mean over directions. That and the figures below may be far off, and count as no values. In our tests, crystals that were too anharmonic mostly came out at 0.4 to 0.9 times their measured conductivities, but CuI at 4 times. The force constants were fitted to the forces in 70 randomly displaced supercells, with Born charges found by perturbation theory with r²SCAN.", "By direction, the solution came to 2.06 W/(m K) along a, 0.88 along b and 1.59 along c.", "The heat capacity is 2.61 MJ/(m³ K). In displacements as large as classical thermal motion's, the cubic forces are 20% of the harmonic ones. The strongest bonds set that figure, which says little of a loosely held atom. Over all the modes, most of which carry little heat, the phonons' widths are on average 29.4% of their frequencies, and would be 5.0% without four-phonon scattering. Four-phonon collisions make 45% of the scattering of those that carry the heat.", "Half of the heat is carried by phonons below 36 cm⁻¹, and nine tenths below 138, in a spectrum that reaches 3181 and whose widest gap runs from 2248 to 3157. Half is carried by free paths of over 1.5 nm, in modes that hold 0.36% of the heat capacity. Half is carried by phonons that are faster than 2.0 km/s, and half by those that live longer than 0.59 ps. These medians follow whichever modes still carry the heat, so more scattering can raise them. Those figures are of the mean over directions. In the worst one, half of the heat is carried by modes that hold 0.12% of the heat capacity, and the carriers' velocities have a median component that way of 1.8 km/s, and their lifetimes a median of 0.76 ps. In the best, those are 0.50%, 1.1 km/s and 0.35 ps.", "By frequency, in steps of 50 cm⁻¹ from zero, the shares of the heat are 73, 13, 6, 2, 0, 0, 0 and 0%, with 5% above 400. By branch, counted from the lowest at each wavevector, the first 6 carry 33, 22, 3, 10, 7 and 0%, and the other 210 together 24%.", "These are the 8 modes with the largest shares of the heat on this mesh of 45 wavevectors, each with its number of equivalent wavevectors, its frequency, speed and lifetime, and their joint share: branch 2 at q = (0, 1/3, 1/3), ×4, 38 cm⁻¹, 2.1 km/s, 1.1 ps, 8.9%; branch 1 at q = (0, 1/3, 1/3), ×4, 36 cm⁻¹, 2.8 km/s, 0.59 ps, 8.3%; branch 1 at q = (0, 0, 1/3), ×2, 12 cm⁻¹, 2.0 km/s, 7.1 ps, 8.3%; branch 1 at q = (0, 1/3, 0), ×2, 25 cm⁻¹, 1.8 km/s, 1.9 ps, 6.8%; branch 5 at q = (0, 0, 1/3), ×2, 34 cm⁻¹, 3.0 km/s, 1.9 ps, 5.0%; branch 4 at q = (0, 0, 1/3), ×2, 29 cm⁻¹, 2.5 km/s, 1.6 ps, 4.5%; branch 2 at q = (0, 1/3, 0), ×2, 37 cm⁻¹, 2.4 km/s, 0.72 ps, 4.4%; branch 2 at q = (1/5, 0, 1/3), ×4, 34 cm⁻¹, 2.2 km/s, 0.46 ps, 3.4%. The modes nearest Γ also stand for the longer waves that the mesh misses, so their shares, and those of the lowest frequencies, depend on the mesh. The four-phonon rates are sampled at random, so the lifetime and share of a mode that is scattered mostly that way can be far off.", "It would be 7% higher without four-phonon scattering, the same with one isotope of each element, and the same by relaxation times. Tunnelling between modes gives 96% of it, or 1.5 W/(m K), which is left out of the shares of the heat above. In grains of 100 nm, whose walls scatter every phonon, it is 1.51 W/(m K), or 100% as much. That includes 1.5 W/(m K) of tunnelling, which was calculated again with the walls' scattering added to the modes' widths. Of the heat in those grains, tunnelling aside, half is carried below 37 cm⁻¹ and nine tenths below 140, and the lowest three branches carry 58%. With tunnelling, the conductivity within such a grain is 2.06 W/(m K) along a, 0.88 along b and 1.58 along c. Tunnelling isn't calculated again for the mean values without four-phonon scattering and with one isotope of each element, but is held at 1.5 W/(m K).", "By the fitted force constants, the lowest optical mode at Γ is 32 cm⁻¹, moving the atoms mostly along b, with 30% of its kinetic energy on O (11% on O2 and 10% on O3), 24% on K, 22% on N and 16% on S; and the lowest mode of the waves that double the cell, at q = (0, 0, 1/2), is 17 cm⁻¹, moving the atoms mostly along b, with 24% of its kinetic energy on C, 23% on O, 20% on N, 18% on K and 14% on S. Under 40 cm⁻¹ the fit can be off by tens of cm⁻¹, and can hide a weak instability. A mode can be low because its atoms are heavy, so these shares needn't show which atom is held most loosely.", "At 600 K its phonons are strongly damped. Heat then also shifts their frequencies, which is left out, and can change the value by a third or more. The widths and the four-phonon share may be too high, and the conductivity too low, since the crystal has stiff bonds, with phonons up to 3181 cm⁻¹, and where such bonds swing, as in a molecular ion, this method can overstate four-phonon scattering. Hydrogen's zero-point motion is large, and its effect on the force constants is left out. In our test, r²SCAN gave LiH 1.5 times its measured conductivity, and NaH 3 times a pressed pellet's.", "In its harmonic spectrum, by frozen waves, a mode at Γ or on the zone's boundary is too soft, beside the calculation's noise, to be sure of its frequency or that it's real."]}, "run_times": {"this_property": ["Drawing of randomly displaced supercells: 15 s on 4 vCPUs (AMD EPYC).", "r²SCAN+rVV10 single point, 74 runs: from 14 s (216 atoms, 2 k-points) to 1.9 min (360 atoms, 2 k-points) on 16 vCPUs, summing to 52 min.", "r²SCAN DFPT permittivity and Born charges with their ground state (72 atoms, 12 k-points, further k-points of its own for the field's response): 50 s on 16 vCPUs (Intel Xeon).", "phono3py and FourPhonon, phonon Boltzmann transport with three-phonon scattering and randomly sampled four-phonon processes, after a fit of force constants to given forces (72 atoms, 45 three-phonon q-points): 44 min on 32 vCPUs (AMD EPYC).", "Together these used 38 vCPU-hours."]}}